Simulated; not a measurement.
{"formula": "Ba6AlSb2", "space_group": "P-62m", "property": "plasma frequency and Fermi velocity", "method": {"name": "r²SCAN+rVV10", "program": "The DFT code and BoltzTraP2 26.3.1", "known_error": "In our tests on 28 metals, its plasma frequencies missed the measured ones by 13% in the median and were mostly too high, most of all in the magnets Fe and FeSn, at 1.7 and 2.6 times the measured."}, "notes": ["BoltzTraP2 interpolated the bands from 70 irreducible k-points. The sums over the Fermi surface are at 300 K, without spin–orbit coupling. The plasma frequency is Drude's, unscreened. All electrons are taken to have one mean free path λ, which isn't calculated. Correlations that make electrons heavier are left out.", "These are the figures of the magnetic order that is given, and can change much with that order."], "caution": "The crystal's structure or ground state is in some doubt; see the notes after the results.", "structure": {"cell": {"a": 9.116, "c": 5.307}, "sites": [["Ba", "3f", 0.4222, 0, 0], ["Ba", "3g", 0.7451, 0, 0.5], ["Al", "1a", 0, 0, 0], ["Sb", "2d", "1/3", "2/3", 0.5]], "relaxed_in": "r²SCAN+rVV10", "starting_structure": "a calculated one from the Alexandria database"}, "values": {"plasma_frequency_eV": 1.32, "rms_fermi_velocity_1e5_m_per_s": 2.17, "resistivity_times_mean_free_path_1e-16_ohm_m2": 69.3, "spin_polarisation_of_current_percent": 49}, "ground_state": {"method": "r²SCAN+rVV10", "program": "dft", "energy_above_hull_meV_per_atom": 28, "magnetic_order": "ferromagnetic", "kind_of_order_is_decided_in_this_method": false}, "notes_on_the_results": {"notes": ["The resistivity times λ is 66.4 × 10⁻¹⁶ Ω m² in the ab plane and 76.1 along c, with a harmonic mean of 69.3.", "The mean plasma frequency is 1.14 eV for the majority spin and 0.67 eV for the minority spin, which add in squares. In these sums the two spins have 0.54 and 0.06 states per eV and atom, with root-mean-square velocities of 1.97 and 3.36 × 10⁵ m/s. With one relaxation time, the current's spin polarisation is 49%, in favour of the majority spin.", "The remaining notes are on the crystal's structure and ground state.", "The magnetic order is undecided, since no order with opposed spins was tried. DFT often gives a metal weak moments that the real one lacks, so this one's may not be real."]}, "run_times": {"this_property": ["r²SCAN+rVV10 single point with band energies, 3 runs (9 atoms, 360 k-points, spin-polarised): from 30 s (bands at 25 k-points) to 74 s (bands at 320 k-points) on 16 vCPUs (AMD EPYC), summing to 2.4 min.", "BoltzTraP2, band interpolation and Boltzmann transport, 2 runs (9 atoms, 14 bands): 3 s (25 irreducible k-points) and 4 s (70 irreducible k-points) on 4 vCPUs (AMD EPYC).", "Together these used 39 vCPU-minutes."]}}